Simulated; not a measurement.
{"formula": "Ca2LaIrO6", "space_group": "P2_1/c", "property": "electric field gradients and quadrupole couplings", "method": {"name": "r²SCAN", "program": "dft", "known_error": "These runs use the DFT code's usual PAW data, as the ground state did."}, "notes": ["The gradients are for atoms at rest. Vzz is the tensor's principal value of largest size. A coupling is the size of eQVzz/h, for the isotope's tabulated quadrupole moment Q (Stone, IAEA, INDC(NDS)-0833, 2021). A site's number counts its element's sites in the structure's order.", "Spin–orbit coupling is left out, which can move the gradients at and beside Ir. In our tests it moved some heavy elements' by next to nothing, and Bi's in Bi₂Se₃ by over half.", "The gradients are those of the magnetic state, whose order, uneven filling of the orbitals or slight distortion can give a site a gradient or an asymmetry that the structure's symmetry forbids. Where it makes a site's atoms differ, the largest is given. An NQR line leaves out the hyperfine field of that order, which would split it.", "The gradient at Ir depends on how its open d shell is filled, which spin–orbit coupling, left out here, can change. In our tests on four salts of Fe with nearly degenerate d orbitals, the splittings were mostly 1.6 to 3 times too large.", "The remaining notes are on the crystal's structure and ground state.", "Without a U, r²SCAN can turn an insulating oxide or halide with moments into a metal.", "The magnetic orders were compared without spin–orbit coupling, which is strong on Ir, and can change which is lowest.", "r²SCAN can give a metal moments that are too large, or that the real one lacks, and can choose the wrong order."], "caution": "Some of these results are doubtful; see the notes after them.", "structure": {"cell": {"a": 5.609, "b": 5.961, "c": 9.98, "beta": 124.78}, "sites": [["Ca", "4e", 0.244, 0.0519, 0.7341], ["La", "2a", 0, 0, 0], ["Ir", "2d", 0.5, 0, 0.5], ["O", "4e", 0.1558, 0.0732, 0.2744], ["O", "4e", 0.2511, 0.6705, 0.0464], ["O", "4e", 0.4235, 0.2302, 0.0785]], "relaxed_in": "r²SCAN", "starting_structure": "a guess, made by putting other elements into a known structure and scaling its cell"}, "values": {"sites": {"Ca": {"Vzz_1e21_V_per_m2": -3.43, "asymmetry": 0.72, "isotope": "43Ca", "quadrupole_coupling_size_MHz": 3.38, "highest_NQR_line_MHz": 0.685}, "La": {"Vzz_1e21_V_per_m2": -16.3, "asymmetry": 0.54, "isotope": "139La", "quadrupole_coupling_size_MHz": 81.1, "highest_NQR_line_MHz": 16.8}, "Ir": {"Vzz_1e21_V_per_m2": 25.8, "asymmetry": 0.16, "Vzz_axis": "towards a neighbouring O", "isotope": "191Ir", "quadrupole_coupling_size_MHz": 509, "highest_NQR_line_MHz": 255}, "O1": {"Vzz_1e21_V_per_m2": 8.58, "asymmetry": 0.18, "isotope": "17O", "quadrupole_coupling_size_MHz": 5.31, "highest_NQR_line_MHz": 1.58}, "O2": {"Vzz_1e21_V_per_m2": 7.46, "asymmetry": 0.24, "isotope": "17O", "quadrupole_coupling_size_MHz": 4.62, "highest_NQR_line_MHz": 1.37}, "O3": {"Vzz_1e21_V_per_m2": 6.38, "asymmetry": 0.33, "isotope": "17O", "quadrupole_coupling_size_MHz": 3.95, "highest_NQR_line_MHz": 1.16}}}, "ground_state": {"method": "r²SCAN", "program": "dft", "energy_above_hull_meV_per_atom": 91, "magnetic_order": "ferromagnetic", "kind_of_order_is_decided_in_this_method": false}, "notes_on_the_results": {"notes": ["By Löwdin's projections in the DFT code, Ir's d orbitals hold 6.73 electrons, and dxy + dx²−y² − (dxz + dyz)/2 − dz² is +0.47, with z along the axis of Vzz. These counts move charge from anions to cations, so they compare only between sites with like neighbours, and to about 0.03 electron. A positive imbalance makes Vzz more positive, but uneven p orbitals, which aren't counted, often outweigh it.", "The gradient at Ir is less sure than the known error says.", "At Ca, La, O1, O2 and O3, a coarser mesh of k-points may change the gradient by up to a quarter, or by 0.04 × 10²¹ V/m² where it is small.", "The remaining notes are on the crystal's structure and ground state.", "The crystal's relaxation moved far from the starting structure.", "The magnetic order is undecided, since the lowest states are too close to rank with confidence.", "The gap depends on the order: in r²SCAN and on the same k-points, another state, with opposed spins and no net moment, has a gap of 0.41 eV.", "By the formula's charges, its Ir has four 5d electrons, and in an octahedron spin–orbit coupling usually leaves such an ion with no moment (J = 0). So the real crystal may well have no moments on Ir, and no order of them. In our tests K₂OsBr₆ and Ba₂YIrO₆ kept their moments even with the coupling, though both are really non-magnetic (Warzanowski et al., doi:10.1103/PhysRevB.108.125120, 2023; and Hammerath et al., arXiv:1707.06027, 2017)."]}, "run_times": {"this_property": ["r²SCAN single point with electric field gradients (20 atoms, 672 k-points, spin-polarised): 2.4 min on 16 vCPUs (Intel Xeon).", "r²SCAN single point with electric field gradients on a coarser k-mesh as a check (20 atoms, 336 k-points, spin-polarised): 50 s on 16 vCPUs (Intel Xeon).", "r²SCAN single point (20 atoms, 384 k-points, spin-polarised): 1.7 min on 16 vCPUs (AMD EPYC).", "Together these used 80 vCPU-minutes."]}}